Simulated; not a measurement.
{"formula": "ZrMo2O8", "space_group": "C2/m", "property": "point defect", "of": {"defect": "Zr on Mo's site"}, "method": {"name": "HSE06 supercell at one k-point, with the atoms relaxed from where r²SCAN+rVV10 left them after a search in PBEsol, and corrected for its size, with r²SCAN+rVV10's changes of energy in a larger supercell of 132 atoms", "program": "VASP 6.6.1, with our DFT code for the band gap and the permittivities, and pydefect 0.10.1 for the correction", "known_error": "This sort of defect wasn't checked systematically, but donors' levels deeper than 0.1 eV were 0.3 eV from measured ones on average, and anion vacancies' 0.5 eV; those tests had no larger supercell and no relaxation in the hybrid."}, "notes": ["Charges from +4 to −2 were calculated, in a supercell of 66 atoms whose images lie 9.7 Å apart. There, at one mean-value k-point, away from Γ, VASP relaxed 38 defect structures with PBEsol, and then, with r²SCAN+rVV10, the best at each charge that the defect held. A relaxation stops, often at its first step in the second functional, once it is predicted to gain under 4 meV more in the first or 8 meV in the second, and that gain is counted. One that runs out of steps may have up to 50 meV left. The size correction (after Kumagai and Oba) uses a static permittivity of 10 to 24 by axis.", "In such a compound of Mo, HSE06's gap may be too wide as well as too narrow, and the levels' depths err with it.", "The remaining notes are on the crystal's structure and ground state.", "In a wide-gap oxide of Ti, V, Nb, Ta, Mo or W, the gap in r²SCAN+rVV10 is typically 0 to 15% below the measured edge of absorption, by our tests."], "caution": "The crystal's structure or ground state is in some doubt; see the notes after the results.", "values": {"host_band_gap_eV": 4.43, "stable_charges": [4, 2, 1, -2], "further_charges_may_be_stable": true, "transition_levels": [{"charges": "+4/+2", "above_valence_band_eV": 1.54, "below_conduction_band_eV": 2.89}, {"charges": "+2/+1", "above_valence_band_eV": 1.91, "below_conduction_band_eV": 2.52}, {"charges": "+1/-2", "above_valence_band_eV": 1.98, "below_conduction_band_eV": 2.45}]}, "structure": {"cell": {"a": 9.713, "b": 6.024, "c": 5.383, "beta": 94.35}, "sites": [["Zr", "2a", 0, 0, 0], ["Mo", "4i", 0.3452, 0, 0.3172], ["O", "4i", 0.1612, 0, 0.284], ["O", "4i", 0.3882, 0, 0.6325], ["O", "8j", 0.107, 0.2446, 0.8243]], "relaxed_in": "r²SCAN+rVV10", "starting_structure": "a calculated one from the Materials Project"}, "ground_state": {"method": "r²SCAN+rVV10", "program": "our DFT code", "energy_above_hull_meV_per_atom": 26, "magnetic_order": "none"}, "notes_on_the_results": {"notes": ["VASP then relaxed the perfect cell and seven of the defect's structures in HSE06, on the same lattice but without dispersion forces. The perfect cell's atoms moved by up to 0.05 Å, which gained 0.38 eV, and the defect's structures were given the same moves beforehand. The valence-band top is the perfect cell's highest level, moved by r²SCAN's step from its k-point to the true top. The gap of 4.43 eV is HSE06's by our DFT code on r²SCAN's structure, plus the 0.14 eV by which relaxing widened it at the cell's k-point.", "With r²SCAN+rVV10, VASP also relaxed the states that are stable or nearly so in a larger supercell, of 132 atoms whose images lie 12.3 Å apart, and corrected them likewise. That changed their energies by +0.22 eV at +4, +0.16 eV at +3, +0.08 eV at +2, +0.01 eV at +1, −0.02 eV at 0, −0.02 eV at −1 and +0.12 eV at −2. HSE06 wasn't run in that cell, and its energies at those charges are given the same changes.", "As the Fermi level rises through the gap, the defect's charge goes from +4 to +2, then +1, then −2. (+4/+2) lies 1.54 eV above the valence-band top and 2.89 eV below the conduction-band bottom. It takes more than one electron at once (negative U), and there the charge +3 lies 0.15 eV higher. (+2/+1) lies 1.91 eV above the valence-band top and 2.52 eV below the conduction-band bottom. (+1/−2) lies 1.98 eV above the valence-band top and 2.45 eV below the conduction-band bottom. It takes more than one electron at once, but there the charge 0 lies 0.01 eV higher and −1 lies 0.08 eV higher, so near that a negative U isn't shown.", "Counting from the valence-band top, the study from r²SCAN+rVV10's energies, in HSE06's gap of 4.29 eV on r²SCAN's structure, has (+4/+3) at 1.28 eV; (+3/+2) at 1.38 eV; (+2/+1) at 1.73 eV; (+1/−2) at 1.77 eV.", "At a charge of −2, it has 4 O at 1.96 Å, where Mo had 4 O at 1.70 to 1.78 Å. At a charge of +1, with one unpaired electron and 92% of the atoms' spin on two O, it has 5 O at 1.87 to 2.19 Å, where Mo had 4 O at 1.70 to 1.78 Å, and lies 0.4 Å off the site, and one O atom has moved 1.9 Å off its site. At a charge of +2, it has 5 O at 1.89 to 2.21 Å, where Mo had 4 O at 1.70 to 1.78 Å (of which 1 O is now 2.33 Å away), and lies 1.6 Å off the site, and one O atom has moved 1.9 Å off its site. At a charge of +4, with two unpaired electrons and 97% of the atoms' spin on two O, it has 5 O at 1.89 to 2.21 Å, where Mo had 4 O at 1.70 to 1.78 Å (of which 2 O are now 2.88 to 3.24 Å away), and lies 1.9 Å off the site, and one O atom has moved 1.3 Å off its site.", "The defect's own relaxation in HSE06 gained 0.10 eV at +4, 0.23 eV at +3, 0.06 eV at +2, 0.06 eV at +1, 0.05 eV at 0, 0.06 eV at −1 and 0.03 eV at −2.", "The following capture's numbers are only for information, and aren't settled, since one of its two states isn't counted as stable. At a charge of +1 the defect can capture an electron from the conduction-band bottom, which frees 2.44 eV. The atoms then move, by 5.0 amu^½ Å in mass-weighted distance, and give 1.61 eV to phonons, so the emission peaks at 0.84 eV. Of that relaxation, 0.34 eV is the correction for the cell's size, mostly for the ions' polarisation beyond it. The motion and its forces are only those within the cell. By the forces that set off that motion, the phonons' mean energy is 82 meV, and so the Huang–Rhys factor is 19. That makes the band 0.86 eV wide at half its height in the cold, and 0.89 eV at 300 K. The two states' parabolas cross 0.11 eV up, which is the classical barrier to capture without light. Any error in HSE06's gap passes into these energies. This capture is at the level (+1/0), 1.98 eV above the valence-band top and 2.44 eV below the conduction-band bottom. That isn't among the levels above, since the state at a charge of 0 misses being stable by 0.01 eV where it comes nearest. In that state, it has 5 O at 1.90 to 2.12 Å, where Mo had 4 O at 1.70 to 1.78 Å, and lies 0.3 Å off the site, and one O atom has moved 1.6 Å off its site.", "At a charge of +4 and 0 at least one starting structure didn't settle, or rearranged the whole cell, and is left out. Where Zr has a partly filled d or f shell, its levels are less sure, since its starting structures and spins are r²SCAN's, and a hybrid too can misplace such a shell.", "Each charge's spin was chosen in PBEsol, at a k-point that splits degenerate levels, so a higher one may be the true one. This Zr has no valence electron left to give once the defect's charge is −2, so at +2 the further holes are on the host's atoms, some of which may have formed a new bond. Only the nearest neighbours are listed, so longer bonds may be left out.", "The remaining notes are on the crystal's structure and ground state.", "The crystal's relaxation moved far from the starting structure.", "The crystal lies 26 meV per atom above another structure of this formula, a measured one (COD 1540280) in space group C2/c."]}, "run_times": {"this_property": ["Our DFT code, r²SCAN single point, 2 runs (11 atoms): 8 s (72 k-points) and 14 s (240 k-points) on 4 vCPUs (AMD EPYC).", "Our DFT code, r²SCAN single point with band energies (11 atoms, 72 k-points, bands at 123 k-points): 7 s on 16 vCPUs (AMD EPYC).", "Our DFT code, r²SCAN single point with band energies, 2 runs (11 atoms): 8 s (135 k-points, bands at 4 k-points) and 9 s (72 k-points, bands at 19 k-points) on 4 vCPUs (AMD EPYC).", "Our DFT code, HSE06 single point with band energies (11 atoms, 36 k-points, bands at 5 k-points): 49 s on 16 vCPUs (AMD EPYC).", "Our DFT code, r²SCAN DFPT Γ-point phonons, permittivity and Born charges with their ground state (11 atoms, 72 k-points, further k-points of its own for the field's response): 19 s on 16 vCPUs (AMD EPYC).", "pydefect, finite-size charge corrections, 48 runs: 2 to 3 s each on 4 vCPUs, summing to 1.9 min.", "Its runs, timed or not, include those on the perfect crystal, and the semilocal search for the defect's structures."]}}